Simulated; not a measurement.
{"formula": "Sr2SnO4", "space_group": "Cmce", "property": "point defect", "of": {"defect": "Al on Sn's site"}, "method": {"name": "r²SCAN supercell at one k-point, searched from several starting structures in PBEsol, relaxed in VASP, given its energies by single points in our DFT code, corrected for its size, and set against HSE06's band edges", "program": "VASP 6.6.1 for the supercells' structures, with our DFT code for their energies, our DFT code for the band edges and the permittivity, and pydefect 0.10.1 for the correction", "known_error": "Twenty-four acceptors' levels were 0.26 eV from measured ones on average, and mostly too deep, and localised holes were up to 0.8 eV too deep; formation energies were 0.5 eV off for Schottky and Frenkel pairs, nearly all in halides, and a like calculation of neutral oxygen vacancies was 0.8 eV off. All those tests but the oxygen vacancies' had VASP's energies for the supercells, and not our DFT code's. The cells weren't relaxed again in our DFT code, which would usually change the energies only slightly. A capture's relaxation and emission peak are more sensitive to that."}, "notes": ["Charges from +1 to −1 were calculated, in a supercell of 84 atoms whose images lie 11.6 Å apart. There, at one mean-value k-point, away from Γ, VASP relaxed seven defect structures with PBEsol, and then, with r²SCAN, the best at each charge that the defect held. A relaxation stops, often at its first step in the second functional, once it is predicted to gain under 4 meV more in the first or 8 meV in the second, and that gain is counted. One that runs out of steps may have up to 50 meV left. The size correction (after Kumagai and Oba) uses a static permittivity of 11 to 28 by axis.", "Each charge's spin was chosen in PBEsol, at a k-point that splits degenerate levels, so a higher one may be the true one. Only the nearest neighbours are listed, so longer bonds may be left out. HSE06 often makes so wide a gap too narrow, by a few tenths of an eV or, in the widest, by over 2 eV, so levels may lie further from one edge or both than is given, and one just inside the true gap may be missed. The edges' error also passes into the formation energies of charged states, and of those with a shallow or localised carrier.", "The remaining notes are on the crystal's structure and ground state.", "The gap in r²SCAN is typically 20 to 30% too narrow, by our tests."], "caution": "Some of these results are doubtful; see the notes after them.", "values": {"host_band_gap_eV": 4.61, "stable_charges": [0, -1], "further_charges_may_be_stable": true, "transition_levels": [{"charges": "0/-1", "above_valence_band_eV": 1.48, "below_conduction_band_eV": 3.13, "kind": "hole localised at the defect"}], "formation_energy_with_fermi_level_at_valence_band_top_eV": {"0": 1.09, "-1": 2.57}, "formation_energy_with_fermi_level_in_mid_gap_eV": 0.27, "growth_for_these_energies": {"favours_the_defect": "most", "chemical_potentials_from_elements_at_0_K_eV": {"Al": -7.09, "Sn": -4.39}, "in_equilibrium_with": ["O₂ gas at 1000 K and 1 bar", "solid SrO from the Materials Project", "solid Sr₁₀Al₆O₁₉ from the Materials Project"]}, "unpaired_electrons": {"0": 1, "-1": 0}, "capture_of_a_carrier": {"charge_before": 0, "captures": "electron", "zero_phonon_line_eV": 3.13, "relaxation_energy_eV": 1.26, "mean_phonon_energy_meV": 51, "huang_rhys_factor": 24.6, "classical_barrier_to_nonradiative_capture_eV": 0.69, "emission_peak_if_radiative_eV": 1.87, "emission_width_at_300_K_eV": 0.69}}, "structure": {"cell": {"a": 5.719, "b": 12.534, "c": 5.806}, "sites": [["Sr", "8f", 0, 0.1469, 0.4873], ["Sn", "4a", 0, 0, 0], ["O", "8e", 0.25, 0.4834, 0.25], ["O", "8f", 0, 0.1628, 0.0466]], "relaxed_in": "r²SCAN", "starting_structure": "a calculated one from the Materials Project"}, "ground_state": {"method": "r²SCAN", "program": "our DFT code", "energy_above_hull_meV_per_atom": 0, "magnetic_order": "none"}, "notes_on_the_results": {"notes": ["Aligned by the mean electrostatic potential, HSE06's valence-band top lies 0.77 eV below r²SCAN's, and its conduction-band bottom 0.15 eV above r²SCAN's, whose gap is 3.68 eV with the supercell's settings. These values leave out spin–orbit coupling, which hardly changes the ground state's gap. Unless it is said below, a deep level stays put while those edges move, so its depth changes by that edge's shift.", "The formation energies and levels are from single points in our DFT code with r²SCAN, at the same k-point, on the structures that VASP relaxed: the perfect cell's and the defect's at charges of +1, 0 and −1, and also as the trapped hole distorts it. The elements' energies are our DFT code's too, as the chemical potentials are. The structures, the spins, the orbitals that decide which states count and the relaxation that follows a capture are VASP's. So are r²SCAN's own gap and band edges above, and the energy by which the perfect crystal traps a carrier, which therefore compares only roughly with the energies here.", "At the level (0/−1) the hole is localised on a single O (one with 1 Al and 5 Sr neighbours). Its energy is taken from the orbital that it empties, in the distorted cell with that orbital filled, since r²SCAN would spread it out, and moves with the valence-band top from r²SCAN to HSE06.", "At a charge of −1, it has 6 O at 1.95 to 1.98 Å, where Sn had 6 O at 2.05 Å. At a charge of +1, with two unpaired electrons and 78% of the atoms' spin on six O, it has 6 O at 1.89 to 1.93 Å, where Sn had 6 O at 2.05 Å. At a charge of 0 the defect has the localised hole. 64% of its orbital is on one O, with 24% on another O nearby. The first O's bond to Al, of 1.97 Å, hardly changes, and its 5 bonds to Sr, of 2.44 to 2.94 Å, change by between −0.01 and +0.33 Å. The O moves 0.22 Å relative to those neighbours.", "At a charge of 0 the defect can capture an electron from the conduction-band bottom, which frees 3.13 eV. The atoms then move, by 3.9 amu^½ Å in mass-weighted distance, and give 1.26 eV to phonons, so the emission peaks at 1.87 eV. Of that relaxation, 0.38 eV is the correction for the cell's size, mostly for the ions' polarisation beyond it. The motion and its forces are only those within the cell. By the forces that set off that motion, the phonons' mean energy is 51 meV, and so the Huang–Rhys factor is 25. That makes the band 0.60 eV wide at half its height in the cold, and 0.69 eV at 300 K. The two states' parabolas cross 0.69 eV up, which is the classical barrier to capture without light. Any error in HSE06's gap passes into these energies. Stiff modes rule the phonons' mean energy, so the Huang–Rhys factor is a lower bound. In our tests in GaN, this method's emission peaks were 0.15 to 0.9 eV too low.", "At a charge of +1, but for the move of the valence-band top to HSE06's, holes are bound hardly more deeply than in the perfect crystal, if at all, and may lie on the host. So that charge isn't counted. By this method a hole also traps itself in the perfect crystal, by 0.72 eV, so no more than the rest of its depth binds it to the defect. Whether a charge more positive than 0 is stable isn't known, since that turns on an energy that this method can't give.", "These numbers aren't settled, and are only for information. With the Fermi level at the valence-band top, the formation energy came out at 0.47 eV at a charge of +1. Counted from the valence-band top, the runs put the level (+1/0) at 0.62 eV.", "O₂ is taken as no richer than at 1000 K and 1 bar, and all else is at 0 K. With the Fermi level less than 2.04 eV below the conduction-band bottom its energy is below zero, so it would form until it had pushed the Fermi level back.", "Another form of this crystal is 1 meV per atom lower, so this one may be unstable to a distortion that this supercell can't hold."]}, "run_times": {"this_property": ["Our DFT code, r²SCAN single point, 6 runs: from 7 s (14 atoms, 48 k-points) to 58 s (84 atoms, 1 k-point, spin-polarised, charged cell) on 4 vCPUs, summing to 3.2 min.", "Our DFT code, HSE06 single point with band energies (14 atoms, 36 k-points, bands at 1 k-point): 25 s on 16 vCPUs (AMD EPYC).", "Our DFT code, r²SCAN single point with band energies, 2 runs (14 atoms, 90 k-points): 12 s (bands at 4 k-points) and 12 s (bands at 16 k-points) on 4 vCPUs.", "Our DFT code, r²SCAN DFPT Γ-point phonons, permittivity and Born charges with their ground state (14 atoms, 48 k-points, further k-points of its own for the field's response): 28 s on 16 vCPUs (AMD EPYC).", "pydefect, finite-size charge corrections, 16 runs: 2 to 4 s each on 4 vCPUs, summing to 46 s.", "Its runs, timed or not, include those on the perfect crystal, and any on an element, but not those behind its hull of competing phases."]}}